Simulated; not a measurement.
{"formula": "Ti6PtBi", "space_group": "Pm-3", "property": "orbital make-up of the electronic states", "method": {"name": "r²SCAN, with Löwdin's projections of the states", "program": "our DFT code", "known_error": "In our tests on 61 crystals, our DFT code and VASP agreed within 0.05 eV on a centre and 1 point on a share nine times in ten, but another choice of orbitals often changes a share by 10 to 60% of itself, and typically moves a centre by 0.1 eV, or by 0.3 for an early metal's d and 0.7 for a metal's p."}, "notes": ["Our DFT code projects the states on free atoms' orbitals, made orthogonal by Löwdin's method, and our own script averages over energy, so counts and shares are approximate.", "A shell's centre is the mean energy of the middle 80% of its filled states, over all its element's atoms, and its marks are the means around their 10% and 90% points. Its count includes its share of the bonds, so a formally empty shell has one too.", "Energies are from the Fermi level, and states are counted down to −12 eV, or −17 for Ti 3d, Bi 6s and Bi 6p. A shell may have gaps between its marks, so its centre is a mean and needn't be a level. Weight in a distant band can pull a mark far out, and the centre too.", "Densities of states are of both spins, and are converged to about 5%, except beside narrow peaks and in dips. Those at the Fermi level are averaged over about 0.1 eV, so beside a steep edge they take in its tail.", "The rest of the states lies in shells that aren't named, such as most elements' outer s, or in no orbital, as between the atoms. Most metals' empty p shells aren't projected on, so their neighbours' counts and shares take in part of that weight.", "These states are calculated without spin–orbit coupling, which would split Bi 6p and Pt 5d."], "caution": "The crystal's structure or ground state is in some doubt; see the notes after the results.", "structure": {"cell": {"a": 5.15}, "sites": [["Ti", "6f", 0.2372, 0, 0.5], ["Pt", "1a", 0, 0, 0], ["Bi", "1b", 0.5, 0.5, 0.5]], "relaxed_in": "r²SCAN", "starting_structure": "a calculated one from the Open Quantum Materials Database"}, "values": {"filled_shells": {"Ti 3d": {"electrons_per_atom": 3.0, "centre_eV": -1.29, "lower_mark_eV": -4.1, "upper_mark_eV": -0.3}, "Pt 5d": {"electrons_per_atom": 8.8, "centre_eV": -3.91, "lower_mark_eV": -4.5, "upper_mark_eV": -2.8}, "Bi 6s": {"electrons_per_atom": 1.6, "centre_eV": -12.32, "lower_mark_eV": -12.5, "upper_mark_eV": -9.6}, "Bi 6p": {"electrons_per_atom": 3.8, "centre_eV": -4.11, "lower_mark_eV": -5.5, "upper_mark_eV": -2.2}}, "states_at_the_fermi_level_per_eV_per_atom": 0.69, "mean_states_per_eV_per_atom_in_ranges_from_the_fermi_level": {"−1.5 to 0 eV": 1.26, "−0.3 to 0 eV": 0.98, "0 to 0.3 eV": 0.71, "0 to 1.5 eV": 0.97}, "shares_at_the_fermi_level_percent": {"Ti 3d": 88, "Pt 5d": 2, "Bi 6p": 2, "the rest": 8}, "states_at_the_fermi_level_per_eV_per_atom_of_its_element": {"Ti 3d": 0.81, "Pt 5d": 0.11, "Bi 6s": 0.011, "Bi 6p": 0.089}}, "ground_state": {"method": "r²SCAN", "program": "our DFT code", "energy_above_hull_meV_per_atom": 22, "magnetic_order": "antiferromagnetic", "kind_of_order_is_decided_in_this_method": false}, "notes_on_the_results": {"notes": ["Within 1.5 eV of the Fermi level the density of states, per eV and atom and averaged over about 0.1 eV, is highest (1.73) at −0.65 eV. It stays above half of that from −1.28 to −0.08 eV. Within 1.5 eV of the Fermi level it is lowest (0.48) at +1.40 eV.", "The remaining notes are on the crystal's structure and ground state.", "The magnetic order is undecided, since the lowest states are too close to rank with confidence. Only some starts reach its moments, and DFT often gives such a metal moments that the real one lacks, so this one's may not be real."]}, "run_times": {"this_property": ["Our DFT code, r²SCAN single point with density of states (16 atoms, 175 k-points, 1,053-point k-mesh for the density of states, spin-polarised): 67 s on 16 vCPUs (AMD EPYC)."]}}